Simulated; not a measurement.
{"title": "Selective deposition: CCTBA [dicobalt hexacarbonyl tert-butylacetylene] on a layer of the inhibitor SiMe₃(NMe₂) [(dimethylamino)trimethylsilane] on methylated amorphous SiO₂ (a model of SiOCH), with 2.8 Si–CH₃ and 1.4 OH per nm²", "layer": {"each_molecule_binds_by": "SiMe₃(NMe₂) + H* → SiC₃H₉* + C₂H₇N", "molecules_in_the_full_cell": 1, "molecules_per_nm2": 0.7, "note": "The layer is taken as given here, whether or not it would form and last at a process's temperature."}, "notation": "A star marks what is bound to the surface, and an inhibitor's group is written as its formula in square brackets.", "series": [{"series": "Selective deposition: CCTBA [dicobalt hexacarbonyl tert-butylacetylene] on a layer of SiMe₃(NMe₂) [(dimethylamino)trimethylsilane] on each surface", "what_changes": "the surface"}, {"series": "Selective deposition: each precursor on a layer of SiMe₃(NMe₂) [(dimethylamino)trimethylsilane] on methylated amorphous SiO₂ (a model of SiOCH), with 2.8 Si–CH₃ and 1.4 OH per nm²", "what_changes": "the precursor"}, {"series": "Selective deposition: CCTBA [dicobalt hexacarbonyl tert-butylacetylene] on a layer of each inhibitor on methylated amorphous SiO₂ (a model of SiOCH), with 2.8 Si–CH₃ and 1.4 OH per nm²", "what_changes": "the inhibitor"}], "method": {"slab": "The slab was cut from a glass that the learned potential PET-MAD-S 1.6 quenched from the melt, and that r²SCAN+rVV10 relaxed to zero stress. Its lower part is held, and the cut bonds there are capped with H or OH. That potential chose which silanols to condense, and CH₃ then took the place of four of the six OH that were left. One OH lies in the open, and the other is sheltered, on a Si that also bears a CH₃. r²SCAN+rVV10 relaxed that, and found none of a learned potential's annealed forms lower. Learned potentials proposed the layer's packing. For this record DFT relaxed all but the 34 held atoms of the slab's 121 (Si₃₀C₇H₂₈O₅₆), in a periodic cell of 12.05 by 12.04 Å at 91° (1.45 nm²) that is 30 Å high.", "dft": "Plane-wave PAW DFT, with a cutoff of 540 eV (around which the plane waves fade out), the Γ point alone, Gaussian smearing of 0.01 eV and a dipole correction. Each gas is one molecule in a box, at the same cutoff. Structures were converged on r²SCAN+rVV10's own forces, to 0.05 eV/Å, or at worst 0.1, unless a doubt says otherwise, by our optimiser, in which a learned potential only chooses the next point. Each energy is then a single point with a search for lower electronic states, magnetic ones included. The values in HSE06-D3(BJ), optB88-vdW, rev-vdW-DF2 and ωB97M-V are such single points on r²SCAN+rVV10's structures, and not those methods' own minima or saddles.", "search": "The structures were proposed by the potential PET-MAD (PET-MAD-S 1.6, learned from r²SCAN without spin), with D3(BJ) added. For binding, the whole precursor was dropped on the layer from up to 32 starts, and the lowest were briefly annealed with the layer. A reaction's own start counts as bound too, unless the potential's way in to it has a hump that would hinder it. A lower start behind such a hump is noted, or listed as a reaction if it binds by over 1.8 eV. Each search's energies count from the lowest, in DFT, of a few forms of the layer alone, among them any lower one that it had itself made. These reactions were searched, unless a note says otherwise: the sort that is fastest on the clean face and up to two others, at the roomiest places that the layer leaves, and the likeliest of a few sorts of attack on the inhibitor. For each, the precursor was lowered into the layer from up to 32 starts, held with its bonds half made, and annealed. The lowest structures were climbed to saddles, or scanned along those bonds. Where the top was low, the precursor was also drawn back out by stages, to look for a higher point on its way in. DFT then converged the best path's top and its products, but didn't follow the path between them. A saddle has a negative curvature in DFT along the reacting bonds, and may have soft unstable motions besides. Where none was reached, the top is a structure that springs held, without the springs' energy, which can lie above or below the true saddle. Where the way in has a top too, the values are for the one whose free energy at 500 K is estimated to be higher, and each rate takes whichever is higher by its own method and temperature. A second learned potential also annealed some of the best structures, and its structure is used where DFT found that clearly lower. A lower pose or path, or another reaction altogether, may exist.", "states": "All of these are r²SCAN+rVV10's, unless a key names another method. An atom's number is its place in the cell, and a bonded neighbour is any atom within about 1.3 times the sum of the covalent radii, which at a saddle can be a mere contact. Energies count from the surface before the step, with any arriving gas far away. Atoms' moments are Hirshfeld's. A slab's gap and edges are those of the whole thin slab at its k-points, surface states and underside included, so they aren't the material's own. The dipole is the whole cell's, and is positive where its positive end is on top. The room above a site is the mean distance to the inhibitors' nearest heavy atom from points 1.5, 3 and 4.5 Å above it, each counted up to 6 Å. Positions are those of the precursor and the atoms that hold it, with the vacuum along +z.", "rates": "Rates are by transition-state theory, from each named method's energies on r²SCAN+rVV10's structures, with a value for each temperature. The spread is the range of the methods' logarithms. rev-vdW-DF2 and optB88-vdW are close kin, so their agreement shows little. Gases are ideal, with their translation, rigid rotation, symmetry number and spin. Estimated vibrations come from a rule of ours, which turns a gas's rigid motions into soft vibrations and is fitted to calculated ones, so their prefactors are only typical ones. On 919 calculated states, most of them outside that fit, it misses the free energy's thermal part by 12% on average (about 13-fold in a rate at 280 °C), and by far more with bulky ligands, so it's shifted to match a like calculated state where there is one. For a bulky precursor that is bonded or reacting on an insulator's layer, that shift instead comes from fits of ours to how tightly its structure is held, made on about 4,000 calculated states. With each face left out in turn, they miss those states' thermal part by 5% on average (about threefold in a rate at 250 °C). They're less sure in the most crowded states, and at a top that is no saddle. Every site is taken to cover 0.2 nm², to match the calculated one, to ignore its neighbours and to trap each molecule that strikes it while it's empty. Desorption follows from that by detailed balance. “At once” marks a constant over kT/h, about 10¹³ s⁻¹, where this theory fails and no spread is given. A reaction's rate is how fast an unreacted site is converted for good, if that were its only reaction. A product can fall back until its by-product leaves, or until a further step uses it up, which is assumed to take a second. Only the time that a site spends unreacted is counted, so a rate can exceed that step's. The rate includes the wait for a molecule, so it can't exceed the collisions, and methods that all reach that limit may still differ on the barrier. Tunnelling, other conformers and a weakly bound molecule's free gliding are left out, so the spread isn't the whole error. These are single steps on an ideal face, and not rates of growth."}, "known_errors": ["This method's transition states missed our check against measurements: r²SCAN+rVV10 put 18 of 19, mostly of small molecules on silicon and metals, lower against the gas than experiments do, and was off by 0.38 eV on average (76% of their mean size, or 3.7 decades in a rate at 250 °C), and rev-vdW-DF2 by 0.30 eV (59%). A second check judged r²SCAN+rVV10's mean errors by pass marks that we fixed beforehand. Its measurements are mostly of small molecules, and its desorptions mostly of weakly bound ones, near 200 K. The 55 free-energy barriers to desorption from metals were 22% off, mostly too high, which passes, but is no better than guessing one value for all (rev-vdW-DF2 was 30% off, mostly too low, and misses). Without Au and Ag r²SCAN+rVV10's error is 32%, which would miss. The 31 on bare oxides and graphite were 18% off, which passes (rev-vdW-DF2 was 29% off, and misses). The 20 prefactors of desorption were 1.5 decades off, mostly too high, which only just passes, but is no better than guessing one value for all. The 16 free-energy barriers to a first reaction on metals were 26% off, mostly too low, which misses (rev-vdW-DF2 was 26% off, mostly too low, and misses). The 14 free-energy barriers to a layer's decomposition on metals were 51% off, mostly too high, which misses, and is no better than guessing one value for all (rev-vdW-DF2 was 50% off, and misses). The worst was four times too high, in a perfect layer that left its fragments no free site, and 3 more layers gave no value. The 10 chances that a precursor reacts at a collision were 4.2 decades off, too high in 8, which misses, and is no better than guessing one value for all (rev-vdW-DF2 was 4.0 decades off, too high in 8, and misses). About half of those references are our estimates from the dose that saturates a face, whereas the calculation is for its best site. The 12 chances that H₂ or CH₄ reacts at a collision with a metal were 1.6 decades off, too high in 12, which passes (rev-vdW-DF2 was 1.0 decades off, too high in 10, and passes). The 43 full layers' densities were 27% off, which misses. On metals the outcome was right for 42 of 43 molecules that react on heating, and 18 of 27 that leave whole, which misses. Another 5 of its slowest cases hadn't ended. No rate was checked for a precursor of Mo, Ru or Hf, on a native oxide, or for any precursor on a layer.", "The layer is one packing in a small periodic cell, on an ideal slab, and a missing molecule repeats in every cell. A real layer has a range of gaps, and boundaries and dirt, and can spread aside to make room. A co-reactant can also change it, as by hydrolysing a silane's remaining ligands. So these numbers don't say whether a real film grows. No barrier in a layer has been checked against a measurement.", "Forty cases on layers were searched again, from another seed and with twice the effort. In r²SCAN+rVV10, 76 bound states moved by 0.06 eV on average (5% of the binding), and three were lower by 0.2 to 0.9 eV. 126 reactions' tops moved by 0.15 eV (13% of their mean distance from the gas's level): 12 were lower by 0.2 to 1.3 eV, and 14 higher by 0.2 to 1.0. So the fastest rate at 250 °C moved over a hundredfold on 17 of 75 faces. Both searches share their potentials and their rules for sites, and can miss the same path.", "Outside the rates, energies are electronic ones, extrapolated to no smearing, with no zero-point, thermal or entropy terms and no spin–orbit coupling. They hold for this slab and coverage, and the slab's size wasn't varied for this case.", "These are calculated steps on ideal slabs, and no forecast of whether or where a film grows, even where the methods agree. A rule that we built on such steps called 22 of 50 published cases of selective deposition rightly (44%), where always saying “no selectivity” gets 25.", "The SiOCH slab may not be in its lowest form. "], "doubts": ["This is one patch of 1.5 nm² of one glass, whose sites differ from each other and from other patches'. It has strained small rings, and hollows about 5 Å deep. Its methyls are all on top, where a real low-k film also has them inside, and often pores."], "on_the_full_layer": {"the_layer_alone": {"room_above_the_roomiest_site_Å": 6.0, "gap_eV": {"r²SCAN+rVV10": 5.81, "HSE06-D3(BJ)": 6.68}, "band_edges_from_the_vacuum_eV": {"r²SCAN+rVV10": {"highest_filled": -7.05, "lowest_empty": -1.24}, "HSE06-D3(BJ)": {"highest_filled": -7.72, "lowest_empty": -1.04}}, "dipole_e_Å": 0.0}, "binding": {"value": {"quantity": "adsorption energy of the whole precursor, which is negative where it binds", "eV": {"r²SCAN+rVV10": -0.82, "HSE06-D3(BJ)": -0.84, "optB88-vdW": -1.04, "rev-vdW-DF2": -0.64, "ωB97M-V": -0.9}, "agreement": "The slab's 5 methods with dispersion agree on the sign, and span 0.40 eV, or 49% of r²SCAN+rVV10's value."}, "held_by": "no bond or hydrogen bond, going by distances", "shortest_distances_Å": {"its O to the face's Si": 3.18}, "height_of_its_Co_above_the_undisturbed_layer's_highest_heavy_atom_Å": -0.2, "bader_charge_of_the_bound_molecule_e": -0.03, "notes": ["In ωB97M-V the atoms' moments differ much from r²SCAN+rVV10's in the bound precursor and the free precursor."]}, "reactions": [{"sort": "loss of its CO to the gas", "equation": "CCTBA → Co₂(CO)₅(C₆H₁₀)* + CO"}], "not_searched": ["No attack on the inhibitor was searched, since none of the usual sorts suits it and this precursor.", "The clean face's reaction O–H* + CCTBA → O–Co₂(CO)₆(C₆H₁₀·H)* wasn't searched here."], "rates": {"celsius": [150, 250, 350], "gas_pressure_Pa": 10, "log10_collisions_with_a_site_per_second": [4.1, 4.1, 4.0], "the_whole_molecule": {"vibrations": "estimated", "entropy_of_adsorption_J_per_mol_K_at_250_C_and_1_bar": -212, "desorption": {"log10_prefactor_per_second_at_250_C": 18.9, "arrhenius_activation_energy_eV_at_250_C": {"r²SCAN+rVV10": 0.71, "optB88-vdW": 0.93, "HSE06-D3(BJ)": 0.73, "ωB97M-V": 0.78}, "log10_rate_constant_per_second": {"r²SCAN+rVV10": [10.5, 12.1, "at once"], "rev-vdW-DF2": [12.6, "at once", "at once"], "optB88-vdW": [7.8, 9.9, 11.4], "HSE06-D3(BJ)": [10.2, 11.9, 13.0], "ωB97M-V": [9.5, 11.4, 12.5], "spread": [4.8, null, null]}}, "log10_share_of_sites_taken_if_it_did_not_react": {"r²SCAN+rVV10": [-6.4, -8.0, -9.1], "rev-vdW-DF2": [-8.5, -9.8, -10.6], "optB88-vdW": [-3.7, -5.9, -7.3], "HSE06-D3(BJ)": [-6.1, -7.8, -9.0], "ωB97M-V": [-5.4, -7.3, -8.5], "spread": [4.8, 3.9, 3.3]}}, "reactions": [{"equation": "CCTBA → Co₂(CO)₅(C₆H₁₀)* + CO"}]}}, "run_times": ["annealing of the layer with the learned potential PET-MAD and D3(BJ) (121 atoms): 353 s on 16 vCPUs (AMD EPYC).", "search for the precursor's poses on the layer with the learned potential PET-MAD and D3(BJ) (151 atoms): 833 s on 16 vCPUs (AMD EPYC).", "search for the precursor's reaction in the layer with the learned potential PET-MAD and D3(BJ) (151 atoms): 4,169 s on 16 vCPUs (AMD EPYC).", "r²SCAN+rVV10 relaxation of a molecule in the DFT code, with the learned potential PET-MAD choosing the steps (30 atoms): 45 s on 16 vCPUs (AMD EPYC).", "r²SCAN+rVV10 single point of a molecule in the DFT code, with a search for lower electronic states (30 atoms): 85 s on 16 vCPUs (AMD EPYC).", "r²SCAN+rVV10 relaxation, with the learned potential PET-MAD choosing the steps, 10 runs (121 to 151 atoms): 27 to 222 s each on 16 vCPUs (AMD EPYC, Intel Xeon).", "anneals by molecular dynamics, and relaxations with a learned potential, and not DFT, 2 runs (151 atoms): 36 to 110 s each on one shared H100.", "r²SCAN+rVV10 single point, with a search for lower electronic states, 7 runs (121 to 151 atoms): 78 to 800 s each on 16 vCPUs (AMD EPYC, Intel Xeon).", "r²SCAN+rVV10 search for a saddle in the DFT code, with the learned potential PET-MAD choosing the steps, 2 runs (151 atoms): 489 to 817 s each on 16 vCPUs (Intel Xeon).", "r²SCAN+rVV10 relaxation of a molecule in the DFT code, with the learned potential PET-MAD choosing the steps (2 atoms): 14 s on 8 vCPUs (AMD EPYC).", "r²SCAN+rVV10 single point of a molecule in the DFT code, with a search for lower electronic states (2 atoms): 18 s on 8 vCPUs (AMD EPYC).", "rev-vdW-DF2 single point, with a search for lower electronic states (121 atoms): 50 s on 16 vCPUs (AMD EPYC).", "optB88-vdW single point, with a search for lower electronic states (121 atoms): 70 s on 16 vCPUs (AMD EPYC).", "HSE06-D3(BJ) single point, with a search for lower electronic states (121 atoms): 13 s on one H200.", "ωB97M-V single point, with a search for lower electronic states (121 atoms): 31 s on one H200.", "rev-vdW-DF2 single point of a molecule in the DFT code, with a search for lower electronic states (30 atoms): 55 s on 16 vCPUs (Intel Xeon).", "optB88-vdW single point of a molecule in the DFT code, with a search for lower electronic states (30 atoms): 40 s on 16 vCPUs (Intel Xeon).", "HSE06-D3(BJ) single point of a molecule in the DFT code, with a search for lower electronic states (30 atoms): 585 s on 16 vCPUs (Intel Xeon).", "ωB97M-V single point of a molecule in the DFT code, with a search for lower electronic states (30 atoms): 1,501 s on 16 vCPUs (Intel Xeon).", "rev-vdW-DF2 single point of a molecule in the DFT code, with a search for lower electronic states (2 atoms): 12 s on 8 vCPUs (AMD EPYC).", "optB88-vdW single point of a molecule in the DFT code, with a search for lower electronic states (2 atoms): 10 s on 8 vCPUs (AMD EPYC).", "HSE06-D3(BJ) single point of a molecule in the DFT code, with a search for lower electronic states (2 atoms): 11 s on 8 vCPUs (AMD EPYC).", "ωB97M-V single point of a molecule in the DFT code, with a search for lower electronic states (2 atoms): 28 s on 8 vCPUs (AMD EPYC).", "rev-vdW-DF2 single points on 4 structures in the DFT code, with a search for lower electronic states (151 atoms): 252 s on 16 vCPUs (AMD EPYC).", "optB88-vdW single points on 4 structures in the DFT code, with a search for lower electronic states (151 atoms): 914 s on 16 vCPUs (Intel Xeon).", "HSE06-D3(BJ) single points on 4 structures in the DFT code, with a search for lower electronic states (151 atoms): 3,822 s on 16 vCPUs (Intel Xeon).", "ωB97M-V single points on 4 structures in the DFT code, with a search for lower electronic states (151 atoms): 16,362 s on 16 vCPUs (Intel Xeon)."]}